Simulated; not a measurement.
{"formula": "Na2ThF6", "space_group": "P321", "property": "surface energy and band edges", "of": {"face": "(1 0 -1 0)", "termination": "F, with Na at 0.25 Å beneath it as cut"}, "method": {"name": "r²SCAN on a slab, with HSE06 for the band edges that are marked so", "program": "dft", "known_error": "In our tests on ten faces, ionisation energies were on average 0.4 eV off in HSE06 and 0.8 in r²SCAN, and up to 1.1 and 1.7 too low (MgO), and seven faces' affinities 0.3 and 0.4 eV off on average, and up to 0.9 and 1.2; the surface energy is untested."}, "notes": ["The cut breaks 26.3 Na–F (2.28 to 2.92 Å) bonds per nm², for the two new faces together.", "The slab is bare and stoichiometric. A learned potential (PET-OMat) chose its cut and starting positions, from which r²SCAN relaxed it, with its middle held. A reconstruction may have been missed.", "The remaining notes are on the crystal's structure and ground state.", "The gap of a halide in r²SCAN is typically 25 to 35% too narrow, by our tests.", "With spin–orbit coupling a gap in r²SCAN is usually too narrow, so it needn't be nearer the real one than the gap without."], "caution": "Some of these results are doubtful; see the notes after them.", "values": {"surface_energy_J_per_m2": 0.32, "ionisation_energy_eV": 8.32, "electron_affinity_eV": 0.98, "ionisation_energy_hse06_eV": 9.39, "electron_affinity_hse06_eV": 0.32, "gap_at_face_eV": 7.35, "tensile_surface_stress_averaged_over_directions_N_per_m": 0.4, "outer_atoms_move_out_from_slab_middle_A": {"F": -0.16}}, "structure": {"cell": {"a": 5.946, "c": 3.838}, "sites": [["Na", "2d", "1/3", "2/3", 0.4111], ["Th", "1a", 0, 0, 0], ["F", "3e", 0.618, 0, 0], ["F", "3f", 0.2536, 0, 0.5]], "relaxed_in": "r²SCAN", "starting_structure": "a calculated one from the Materials Project", "slab": {"atoms": 36, "thickness_A": 20.6, "surface_cell": {"a": 3.84, "b": 5.95, "gamma": 90.0}}}, "ground_state": {"method": "r²SCAN", "program": "dft", "energy_above_hull_meV_per_atom": 0, "magnetic_order": "none"}, "notes_on_the_results": {"notes": ["The gap is wider than any in our tests, so the band edges may be off by more than in those.", "The values leave out spin–orbit coupling, which takes the crystal's gap from 7.35 to 7.20 eV, and can move both band edges."]}, "run_times": {"this_property": ["The learned potential PET-OMat, first guess at the structure, which DFT may not use (9 atoms): 7 s on 4 vCPUs (AMD EPYC).", "The learned potential PET-OMat, screening and relaxations of candidate slabs, 3 runs (at most 128 atoms): from 2.0 min (1 face) to 9.7 min (13 faces) on 16 vCPUs, summing to 14 min.", "r²SCAN relaxation in a fixed cell, 6 runs (cell with vacuum): from 15 s (36 atoms, 15 k-points, 6 steps) to 1.8 min (108 atoms, 6 k-points, 9 steps) on 16 vCPUs, summing to 5.6 min.", "r²SCAN single point, 5 runs: from 12 s (9 atoms, 120 k-points) to 32 s (27 atoms, 24 k-points, cell with vacuum) on 4 vCPUs (AMD EPYC), summing to 91 s.", "r²SCAN single point, 7 runs (cell with vacuum): from 14 s (36 atoms, 24 k-points) to 67 s (108 atoms, 8 k-points) on 16 vCPUs (AMD EPYC), summing to 3.7 min.", "r²SCAN single point with band energies, 3 runs (cell with vacuum): from 35 s (36 atoms, 24 k-points, bands at 33 k-points) to 2.3 min (108 atoms, 8 k-points, bands at 18 k-points) on 16 vCPUs (AMD EPYC), summing to 5.1 min.", "r²SCAN single point with band energies, 2 runs (9 atoms, bands at 1 k-point): 5 s (60 k-points) and 5 s (72 k-points) on 4 vCPUs (AMD EPYC).", "HSE06 single point with band energies (9 atoms, 60 k-points, bands at 2 k-points): 17 s on 16 vCPUs (AMD EPYC).", "HSE06 single point, 3 runs (cell with vacuum): from 45 s (27 atoms, 12 k-points) to 87 s (72 atoms, 3 k-points) on 16 vCPUs, summing to 3.6 min.", "Together these used 8.7 vCPU-hours.", "These runs were for 3 cuts of its faces together."]}}